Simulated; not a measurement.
{"formula": "SrLa2Zn3", "space_group": "P4/mmm", "property": "plasma frequency and Fermi velocity", "method": {"name": "r²SCAN", "program": "The DFT code and BoltzTraP2 26.3.1", "known_error": "In our tests on 28 metals, its plasma frequencies missed the measured ones by 13% in the median and were mostly too high, most of all in the magnets Fe and FeSn, at 1.7 and 2.6 times the measured."}, "notes": ["BoltzTraP2 interpolated the bands from 126 irreducible k-points. The sums over the Fermi surface are at 300 K, without spin–orbit coupling. The plasma frequency is Drude's, unscreened. All electrons are taken to have one mean free path λ, which isn't calculated. Correlations that make electrons heavier are left out."], "structure": {"cell": {"a": 3.8, "c": 11.368}, "sites": [["Sr", "1a", 0, 0, 0], ["La", "2g", 0, 0, 0.3393], ["Zn", "1d", 0.5, 0.5, 0.5], ["Zn", "2h", 0.5, 0.5, 0.1832]], "relaxed_in": "r²SCAN", "starting_structure": "a calculated one from the Alexandria database"}, "values": {"plasma_frequency_eV": 3.38, "rms_fermi_velocity_1e5_m_per_s": 4.2, "resistivity_times_mean_free_path_1e-16_ohm_m2": 19.6, "lowest_plasma_frequency_eV": 2.9, "highest_plasma_frequency_eV": 3.59, "resistivity_times_mean_free_path_along_best_axis_1e-16_ohm_m2": 17.2, "resistivity_times_mean_free_path_along_worst_axis_1e-16_ohm_m2": 27.4}, "ground_state": {"method": "r²SCAN", "program": "dft", "energy_above_hull_meV_per_atom": 27, "magnetic_order": "none"}, "notes_on_the_results": {"notes": ["The plasma frequency is 3.59 eV in the ab plane and 2.90 along c, with a root mean square of 3.38. On their own k-mesh, these sums have 0.68 states per eV and atom at the Fermi level.", "The resistivity times λ is 17.2 × 10⁻¹⁶ Ω m² in the ab plane and 27.4 along c, with a harmonic mean of 19.6."]}, "run_times": {"this_property": ["r²SCAN single point with band energies, 2 runs (6 atoms, 300 k-points): 14 s (bands at 56 k-points) and 14 s (bands at 126 k-points) on 4 vCPUs (AMD EPYC).", "r²SCAN single point with band energies (6 atoms, 300 k-points, bands at 320 k-points): 12 s on 16 vCPUs (AMD EPYC).", "BoltzTraP2, band interpolation and Boltzmann transport, 2 runs (6 atoms, 7 bands): 5 s (56 irreducible k-points) and 6 s (126 irreducible k-points) on 4 vCPUs (AMD EPYC).", "Together these used 5.8 vCPU-minutes."]}}